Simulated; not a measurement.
{"series": "Permittivity and gap: perovskite BaZrO₃, as a (hkl) film at −2% biaxial strain", "what_changes": "the film's plane", "about": "These values are gathered from the members' own records, and the series may have further members that aren't given here. A pair of members is compared in the methods that have both. The methods disagree on it if two put it in opposite orders, each by more than any stated margin, and it's otherwise too close to tell if one is within that margin. Signs are counted likewise. A percentage is null where the mean size is within the margin. Agreement between methods doesn't show that they're right.", "quantities": [{"quantity": "1000 over the static permittivity normal to the film", "methods_and_checks": ["DFT in VASP at 0 K, in small ordered cells, from structures that the learned potential PET-MAD proposed. Each functional has its own relaxations. A ferroelectric cell's permittivity is that of one frozen domain. So a dopant or strain that makes it more polar can lower it here, and yet raise it at room temperature, by bringing the Curie point nearer. No such permittivity has a check against measurements. Of the checks against measurements that bear on such cells, r²SCAN+rVV10 passed 2 and missed 1, as the members' records say."], "members": [{"member": "(001)", "r²SCAN+rVV10": 17.9, "PBEsol": 16.3, "LDA": 19.0}, {"member": "(110)", "r²SCAN+rVV10": 23.1, "PBEsol": 21.7, "LDA": 24.7}, {"member": "(111)", "note": "Its own record lists a doubt.", "r²SCAN+rVV10": 22.3, "PBEsol": 20.8, "LDA": 23.2}], "agreement": {"margin": 0.4, "all methods": {"on_each_member's_sign": {"agree": 3, "disagree": 0}, "on_each_pair's_order": {"agree": 3, "disagree": 0}}, "PBEsol against r²SCAN+rVV10": {"on_each_member's_sign": {"agree": 3, "disagree": 0}, "on_each_pair's_order": {"agree": 3, "disagree": 0}, "mean_difference": -1.5, "mean_absolute_difference_as_percent_of_the_mean_size": 7.1, "mean_absolute_difference_in_changes_between_members_as_percent_of_their_mean_size": 3.8}, "LDA against r²SCAN+rVV10": {"on_each_member's_sign": {"agree": 3, "disagree": 0}, "on_each_pair's_order": {"agree": 3, "disagree": 0}, "mean_difference": 1.2, "mean_absolute_difference_as_percent_of_the_mean_size": 5.7, "mean_absolute_difference_in_changes_between_members_as_percent_of_their_mean_size": 13.5}}}, {"quantity": "1000 over the mean static permittivity", "methods_and_checks": ["DFT in VASP at 0 K, in small ordered cells, from structures that the learned potential PET-MAD proposed. Each functional has its own relaxations. A ferroelectric cell's permittivity is that of one frozen domain. So a dopant or strain that makes it more polar can lower it here, and yet raise it at room temperature, by bringing the Curie point nearer. No such permittivity has a check against measurements. Of the checks against measurements that bear on such cells, r²SCAN+rVV10 passed 2 and missed 1, as the members' records say."], "members": [{"member": "(001)", "r²SCAN+rVV10": 24.8, "PBEsol": 22.4, "LDA": 25.2}, {"member": "(110)", "r²SCAN+rVV10": 25.4, "PBEsol": 22.6, "LDA": 24.5}, {"member": "(111)", "note": "Its own record lists a doubt.", "r²SCAN+rVV10": 24.9, "PBEsol": 22.3, "LDA": 24.2}], "agreement": {"margin": 0.4, "all methods": {"on_each_member's_sign": {"agree": 3, "disagree": 0}, "on_each_pair's_order": {"agree": 0, "disagree": 1, "too_close_to_tell": 2}}, "PBEsol against r²SCAN+rVV10": {"on_each_member's_sign": {"agree": 3, "disagree": 0}, "on_each_pair's_order": {"agree": 0, "disagree": 0, "too_close_to_tell": 3}, "mean_difference": -2.6, "mean_absolute_difference_as_percent_of_the_mean_size": 10.4, "mean_absolute_difference_in_changes_between_members_as_percent_of_their_mean_size": null}, "LDA against r²SCAN+rVV10": {"on_each_member's_sign": {"agree": 3, "disagree": 0}, "on_each_pair's_order": {"agree": 0, "disagree": 1, "too_close_to_tell": 2}, "mean_difference": -0.4, "mean_absolute_difference_as_percent_of_the_mean_size": 2.7, "mean_absolute_difference_in_changes_between_members_as_percent_of_their_mean_size": null}}}, {"quantity": "the permittivity between fields of ±1 MV/cm normal to the film", "methods_and_checks": ["DFT in VASP at 0 K, in small ordered cells, from structures that the learned potential PET-MAD proposed. Each functional has its own relaxations. For such cells it has no check against measurements."], "members": [{"member": "(001)", "r²SCAN+rVV10": 55.1, "PBEsol": 60.3, "LDA": 52.4}, {"member": "(110)", "r²SCAN+rVV10": 43.2, "PBEsol": 46.0, "LDA": 40.3}, {"member": "(111)", "note": "Its own record lists a doubt.", "r²SCAN+rVV10": 44.6, "PBEsol": 48.0, "LDA": 42.8}], "agreement": {"margin": 1.6, "all methods": {"on_each_member's_sign": {"agree": 3, "disagree": 0}, "on_each_pair's_order": {"agree": 2, "disagree": 0, "too_close_to_tell": 1}}, "PBEsol against r²SCAN+rVV10": {"on_each_member's_sign": {"agree": 3, "disagree": 0}, "on_each_pair's_order": {"agree": 2, "disagree": 0, "too_close_to_tell": 1}, "mean_difference": 3.8, "mean_absolute_difference_as_percent_of_the_mean_size": 8.0, "mean_absolute_difference_in_changes_between_members_as_percent_of_their_mean_size": 20.2}, "LDA against r²SCAN+rVV10": {"on_each_member's_sign": {"agree": 3, "disagree": 0}, "on_each_pair's_order": {"agree": 2, "disagree": 0, "too_close_to_tell": 1}, "mean_difference": -2.47, "mean_absolute_difference_as_percent_of_the_mean_size": 5.2, "mean_absolute_difference_in_changes_between_members_as_percent_of_their_mean_size": 9.2}}}, {"quantity": "the gap, in eV", "methods_and_checks": ["DFT in VASP at 0 K, in small ordered cells, from structures that the learned potential PET-MAD proposed. Each functional has its own relaxations, but for the hybrids and any G₀W₀, which are on the r²SCAN+rVV10 structures. Of the checks against measurements that bear on such cells, HSE06 passed 1 and missed none, as the members' records say."], "members": [{"member": "(001)", "r²SCAN+rVV10": 3.82, "PBEsol": 3.3, "LDA": 3.32, "HSE06": 4.84, "dielectric-dependent hybrid": 5.15}, {"member": "(110)", "r²SCAN+rVV10": 3.79, "PBEsol": 3.28, "LDA": 3.31, "HSE06": 4.8, "dielectric-dependent hybrid": 5.11}, {"member": "(111)", "note": "Its own record lists a doubt.", "r²SCAN+rVV10": 3.74, "PBEsol": 3.24, "LDA": 3.26, "HSE06": 4.74, "dielectric-dependent hybrid": 5.06}], "agreement": {"margin": 0.02, "all methods": {"on_each_member's_sign": {"agree": 3, "disagree": 0}, "on_each_pair's_order": {"agree": 2, "disagree": 0, "too_close_to_tell": 1}}, "PBEsol against r²SCAN+rVV10": {"on_each_member's_sign": {"agree": 3, "disagree": 0}, "on_each_pair's_order": {"agree": 2, "disagree": 0, "too_close_to_tell": 1}, "mean_difference": -0.51, "mean_absolute_difference_as_percent_of_the_mean_size": 13.5, "mean_absolute_difference_in_changes_between_members_as_percent_of_their_mean_size": 25.0}, "LDA against r²SCAN+rVV10": {"on_each_member's_sign": {"agree": 3, "disagree": 0}, "on_each_pair's_order": {"agree": 2, "disagree": 0, "too_close_to_tell": 1}, "mean_difference": -0.487, "mean_absolute_difference_as_percent_of_the_mean_size": 12.9, "mean_absolute_difference_in_changes_between_members_as_percent_of_their_mean_size": 25.0}, "HSE06 against r²SCAN+rVV10": {"on_each_member's_sign": {"agree": 3, "disagree": 0}, "on_each_pair's_order": {"agree": 3, "disagree": 0}, "mean_difference": 1.01, "mean_absolute_difference_as_percent_of_the_mean_size": 26.7, "mean_absolute_difference_in_changes_between_members_as_percent_of_their_mean_size": 25.0}, "dielectric-dependent hybrid against r²SCAN+rVV10": {"on_each_member's_sign": {"agree": 3, "disagree": 0}, "on_each_pair's_order": {"agree": 3, "disagree": 0}, "mean_difference": 1.32, "mean_absolute_difference_as_percent_of_the_mean_size": 35.0, "mean_absolute_difference_in_changes_between_members_as_percent_of_their_mean_size": 12.5}}}]}